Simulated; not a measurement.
{"formula": "SrIn2N2", "space_group": "P6_3/mmc", "property": "relaxed structure and formation energy", "method": {"name": "r²SCAN", "program": "dft", "known_error": "On compounds other than oxides and halides in our tests, it missed measured formation enthalpies by 0.06 eV per atom and volumes by 1.6% on average. Its competing phases and elements may have used one too. Put on one zero, their energies agreed within 0.13 meV per atom in nine of ten, but about one magnetic run in fifty ended in another state."}, "notes": ["A learned potential took the relaxation's first steps, and DFT finished it. No distortion of lower symmetry was looked for, except any that an order of spins or orbitals brings, so the crystal may be unstable against one.", "The hull is built from a list of measured and predicted phases of these elements, in the same method. Most of those were relaxed by a learned potential and then loosely by DFT, which in a few left the potential's cell as it was.", "The formation energy is relative to fcc Sr (ferromagnetic in r²SCAN, unlike the real metal; the moments lower that metal by about 8 meV per Sr atom), tetragonal In and N₂ molecules."], "caution": "Some of these results are doubtful; see the notes after them.", "values": {"formation_energy_eV_per_atom": -0.463, "energy_above_hull_meV_per_atom": 0, "cohesive_energy_eV_per_atom": 3.7, "band_gap_eV": 0.62, "gap_is_direct": true, "least_direct_gap_eV": 0.62, "density_g_per_cm3": 6.52, "volume_Å3_per_atom": 17.59, "magnetic_order": "none", "dimensions_of_bonding": 3, "is_polar": false, "nearest_neighbours_Å": {"In–N": 2.28, "Sr–N": 2.63}, "neighbours": {"Sr": "6 N at 2.63 Å and 6 In at 3.39 Å [SrN₆ octahedron, angles 84 to 96°]", "In": "3 N at 2.28 Å, 1 In at 2.80 Å and 3 Sr at 3.39 Å", "N": "3 In at 2.28 Å and 3 Sr at 2.63 Å"}, "shortest_distances_of_other_pairs_Å": {"Sr–Sr": 3.51}, "lowest_mixture_of_other_formulas": [{"formula": "SrN2", "space_group": "I4/mmm", "share_of_atoms": 0.4, "formation_energy_eV_per_atom": -0.654, "structure_is_from": "the Materials Project"}, {"formula": "SrIn4", "space_group": "I4/mmm", "share_of_atoms": 0.333, "formation_energy_eV_per_atom": -0.407, "structure_is_from": "the Materials Project"}, {"formula": "InN", "space_group": "P6_3mc", "share_of_atoms": 0.267, "formation_energy_eV_per_atom": -0.1, "structure_is_from": "the Materials Project"}], "energy_above_that_mixture_meV_per_atom": -39}, "structure": {"cell": {"a": 3.51, "c": 16.485}, "sites": [["Sr", "2a", 0, 0, 0], ["In", "4f", "1/3", "2/3", 0.1652], ["N", "4f", "1/3", "2/3", 0.6019]], "relaxed_in": "r²SCAN", "before_relaxation": {"source": "a guess, made by putting other elements into another crystal's structure, and relaxing or resizing it with learned potentials", "space_group": "P6_3/mmc", "cell": {"a": 3.521, "c": 16.46}, "sites": [["Sr", "2a", 0, 0, 0], ["In", "4f", "1/3", "2/3", 0.166], ["N", "4f", "1/3", "2/3", 0.6023]]}}, "notes_on_the_results": {"notes": ["With a gap as narrow as this crystal's, r²SCAN can put the wrong valley lowest, as it does in Ge.", "Through its 6 N, Sr shares edges with 6 Sr and 6 In, and corners with 6 In. Through its 3 N, In shares edges with 3 Sr, and corners with 3 Sr and 6 In (In–N–In 101°).", "Learned potentials relaxed some other structures of this formula and put them higher, and DFT didn't calculate them. The nearest is in space group R-3m, and is estimated to lie about 100 meV per atom higher.", "The relaxed crystal is itself among the listed phases, one built by analogy with a form of SrIn₂As₂.", "No moments survive from a start with parallel spins.", "The band gap is direct, at Γ.", "At its size, the gap in r²SCAN is typically 20 to 40% too narrow, by our tests, and can be under half the real one."]}, "run_times": {"relaxation_and_ground_state": ["The learned potential PET-MAD, first guess at the structure, which DFT may not use (10 atoms): 13 s on 4 vCPUs (AMD EPYC).", "r²SCAN single point, 2 runs (10 atoms): 9 s (363 k-points) and 11 s (98 k-points, spin-polarised) on 4 vCPUs (AMD EPYC).", "r²SCAN relaxation (10 atoms, 128 k-points, 5 steps): 9 s on 4 vCPUs (AMD EPYC).", "r²SCAN single point with band energies, 2 runs (10 atoms, 162 k-points): 10 s (bands at 4 k-points) and 13 s (bands at 90 k-points) on 4 vCPUs (AMD EPYC).", "Together these used 4.3 vCPU-minutes."]}}